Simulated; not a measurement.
{"material": "Sm on InAs(110)", "family": "semiconductors under one contact", "design": {"semiconductor": "InAs", "face": "(110)", "contact": "Sm"}, "name": "Sm on InAs(110)", "semiconductor": "InAs", "semiconductor_face": "(110)", "contact": "Sm", "contact_structure": "double hcp", "contact_space_group": "P6_3/mmc", "spin": "none, so any magnetic order is left out", "terminating_element": null, "segregated_element": null, "method": "Periodic cells of alternating semiconductor and contact, each with two interfaces and its own orientation of the contact, which takes the strain. The learned potential PET-MAD chose each cell's endings and arrangement. Our DFT code then relaxed all but the semiconductor's middle in r²SCAN (PAW, 480 eV). A barrier joins r²SCAN's Fermi level to the bulk's HSE06 band edges through the electrostatic potential in that middle, with spin–orbit coupling in the valence edge. It and the interface energy are means of the cell's two interfaces. The interface energy is against the bulk semiconductor and the strained contact, whose strain energy is the learned potential's, at the chemical potentials given, which are in the middle of any range that is left free, and against the pure element for any added atoms. That with no reservoir has each cell at the potentials that favour it least, of those that the two crystals allow. A relaxation has settled once its forces are under 0.12 eV/Å and the next step promises under 0.03 eV, or once they are under 0.35 eV/Å and two steps have gained under 0.03 eV.", "check_against_measurements": {"summary": "The calculated electron barriers were compared with 84 published values, for cleanly laid metals and a few silicides on 16 semiconductors, and their difference between two semiconductors under one contact was 0.42 eV off (root mean square), or 0.38 eV without two partly finished cases. Diamond, SiC, GaN and ZnO were then set aside, as their barriers had been 0.6 to 1.2 eV off in separate checks of changing the contact, and on the other eleven it was 0.30 eV off, against 0.58 eV for predicting none, with barriers that were 0.16 eV too low on average, and nearly 0.4 eV on ZnS, ZnTe and CdTe. The difference between two contacts on one III–V crystal was worse than predicting none, and so was that between two nitrides or other such compounds on Si or Ge. On Ge, counting a later comparison, six of the seven contacts that were calculated under 0.35 eV measure 0.49 to 0.60. The ordered alloys, InAs, GaSb, AlSb, AlP, BP, BAs, BeTe, CdSe, the polar faces of CdS, compound contacts on any of these but Si and Ge, hole barriers, interface energies and the effect of changing the face are unchecked.", "properties": {"electron barrier": {"bar": "missed, with an error in a change of 0.42 eV, against a bar of 0.40 and 1.50 for predicting no change, once two partly finished cases are counted", "least_change_taken_as_resolved": "0.45 eV"}}, "failed": {"a barrier's change between two contacts on one III–V crystal": "an error in a change of 0.22 eV, against a bar of 0.40 and 0.17 for predicting no change", "a barrier's change between two nitrides or other such compounds on Si or Ge": "an error in a change of 0.36 eV, against a bar of 0.40 and 0.26 for predicting no change"}}, "known_limit": "Where our DFT code holds a lanthanide's 4f shell in the core, it uses pslibrary's PAW files with an added f projector. That projector was set by agreement with VASP, so a repeat in VASP isn't wholly independent.", "notes": ["arsenic's chemical potential is against its layers as r²SCAN relaxed them, which lie much further apart than in grey arsenic", "the 4f electrons of Sm are held in the core, as for a trivalent atom", "every interface is clean and at 0 K; the search lets the outer 3 to 4 Å of each crystal mix, which for a reactive metal can take up most or all of the contact, as that may be only 11 Å thick", "the search is short and can miss the lowest arrangement, and the barriers have no image lowering or band bending", "the k-mesh is shifted to leave out the zone's centre, so states at a band's very edge aren't sampled; a negative barrier means that the Fermi level lies in the band, and its size is rough", "VASP supplied the band edges' small steps from the k-mesh to the true extrema, and the spin–orbit shift", "the learned potential was given Y in place of Sm"], "caution": "Some of these results are doubtful; see the notes after them.", "electron_barrier_eV": -0.6, "hole_barrier_eV": 0.85, "hse06_band_gap_eV": 0.25, "interface_energy_J_per_m2": -2.43, "interface_energy_with_no_reservoir_J_per_m2": -2.37, "values_are": "means over the cells", "cells_without_a_result": 0, "barrier_standard_error_eV": 0.14, "barrier_standard_error_is": "from the 0.14 eV by which such a contact's cells usually scatter", "chemical_potentials_against_the_elements_eV": {"In": -0.39, "As": -0.39, "Sm": 0.0}, "cells": [{"contact_face": "(0001)", "contact_strains_percent": [-3.4, -5.4], "area_angstrom2": 105.5, "formula": "As54In52Sm82", "electron_barrier_eV": -0.6, "hole_barrier_eV": 0.85, "interface_energy_J_per_m2": -2.43, "rough_electron_barriers_at_the_semiconductors_upper_and_lower_faces_from_the_field_in_its_middle_eV": [-0.73, -0.47], "depth_of_the_deepest_atom_whose_bonding_differs_from_the_bulks_angstrom": 4.2, "k_mesh": [4, 2, 1], "largest_force_eV_per_angstrom": 0.079, "relaxation_settled": true, "thickest_mixed_layer_angstrom": 5.9, "contact_atoms": 82, "contact_atoms_over_3.6_angstrom_from_the_semiconductors": 40, "structure_from_the_learned_potential": {"lattice_angstrom": [[0.0, 6.108, 0.0], [-17.276, 0.0, 0.0], [-6.545, -2.735, 51.395]], "species": ["Sm", "Sm", "Sm", "Sm", "Sm", "Sm", "Sm", "Sm", "Sm", "Sm", "As", "As", "As", "As", "Sm", "As", "Sm", "Sm", "Sm", "Sm", "Sm", "Sm", "In", "Sm", "Sm", "In", "In", "In", "In", "In", "As", "As", "Sm", "As", "In", "In", "As", "Sm", "As", "As", "In", "In", "In", "As", "In", "As", "In", "As", "In", "As", "In", "As", "In", "As", "In", "As", "In", "As", "In", "As", "In", "As", "In", "As", "In", "As", "In", "As", "In", "As", "In", "As", "In", "As", "In", "As", "In", "As", "In", "As", "In", "As", "In", "As", "In", "As", "In", "As", "In", "As", "In", "As", "In", "As", "As", "In", "As", "In", "As", "As", "In", "In", "In", "In", "In", "In", "As", "As", "As", "As", "As", "As", "As", "As", "In", "Sm", "Sm", "Sm", "In", "In", "In", "In", "In", "In", "As", "Sm", "Sm", "Sm", "Sm", "Sm", "Sm", "Sm", "Sm", "As", "In", "As", "As", "As", "Sm", "Sm", "Sm", "Sm", "Sm", "Sm", "Sm", "Sm", "Sm", "Sm", "Sm", "Sm", "Sm", "Sm", "Sm", "Sm", "Sm", "Sm", "Sm", "Sm", "Sm", "Sm", "Sm", "Sm", "Sm", "Sm", "Sm", "Sm", "Sm", "Sm", "Sm", "Sm", "Sm", "Sm", "Sm", "Sm", "Sm", "Sm", "Sm", "Sm", "Sm", "Sm", "Sm", "Sm", "Sm", "Sm", "Sm", "Sm", "Sm", "Sm"], "cartesian_positions_angstrom": [[-11.621, 2.956, -17.488], [-3.216, 6.042, -17.349], [-6.765, 0.072, -17.332], [-15.061, 2.992, -17.38], [-17.017, 0.153, -17.326], [-10.102, 6.063, -17.296], [-4.822, 3.114, -17.026], [-1.148, 3.194, -16.894], [-13.493, 6.001, -16.771], [-8.315, 3.183, -15.654], [-15.931, 4.667, -15.171], [-11.448, 4.43, -15.068], [-2.872, 4.413, -14.862], [-8.491, 0.065, -14.85], [-2.642, 1.35, -14.431], [-5.693, 2.243, -14.444], [-5.644, 5.351, -14.377], [-11.094, 1.448, -14.34], [-16.11, 1.53, -14.253], [-13.748, 4.49, -13.323], [-0.6, 4.567, -13.056], [-7.706, 1.447, -12.433], [-13.572, 1.499, -12.478], [-10.114, 4.526, -12.391], [-4.073, 3.245, -12.107], [-0.942, 1.458, -11.821], [-7.036, 4.395, -11.742], [-4.443, 0.246, -11.52], [-15.72, 3.135, -11.174], [-10.592, 1.655, -11.07], [-12.375, 5.61, -11.002], [-8.642, 5.895, -10.254], [-15.099, 0.062, -10.113], [-0.388, 5.162, -10.032], [-6.051, 2.339, -9.825], [-1.925, 3.061, -9.615], [-4.231, 4.45, -9.557], [-12.94, 3.079, -9.367], [-10.958, 1.66, -7.733], [-14.998, 1.626, -7.722], [-12.923, 5.884, -7.691], [-8.801, 0.078, -7.576], [-17.236, 0.063, -7.506], [-2.119, 1.541, -7.509], [-4.291, 6.113, -7.479], [-6.505, 1.438, -7.456], [-10.797, 3.054, -5.399], [-12.957, 4.581, -5.399], [-6.478, 3.054, -5.399], [-8.638, 4.581, -5.399], [-2.16, 3.054, -5.399], [-4.319, 4.581, -5.399], [-15.116, 3.054, -5.399], [0.0, 4.581, -5.399], [-8.638, 0.0, -3.239], [-10.797, 1.527, -3.239], [-4.319, 0.0, -3.239], [-6.478, 1.527, -3.239], [0.0, 0.0, -3.239], [-2.16, 1.527, -3.239], [-12.957, 0.0, -3.239], [-15.116, 1.527, -3.239], [-6.478, 3.054, -1.08], [-8.638, 4.581, -1.08], [-2.16, 3.054, -1.08], [-4.319, 4.581, -1.08], [-15.116, 3.054, -1.08], [0.0, 4.581, -1.08], [-10.797, 3.054, -1.08], [-12.957, 4.581, -1.08], [-4.319, 0.0, 1.08], [-6.478, 1.527, 1.08], [0.0, 0.0, 1.08], [-2.16, 1.527, 1.08], [-12.957, 0.0, 1.08], [-15.116, 1.527, 1.08], [-8.638, 0.0, 1.08], [-10.797, 1.527, 1.08], [-2.16, 3.054, 3.239], [-4.319, 4.581, 3.239], [-15.116, 3.054, 3.239], [0.0, 4.581, 3.239], [-10.797, 3.054, 3.239], [-12.957, 4.581, 3.239], [-6.478, 3.054, 3.239], [-8.638, 4.581, 3.239], [0.0, 0.0, 5.399], [-2.16, 1.527, 5.399], [-12.957, 0.0, 5.399], [-15.116, 1.527, 5.399], [-8.638, 0.0, 5.399], [-10.797, 1.527, 5.399], [-4.319, 0.0, 5.399], [-6.478, 1.527, 5.399], [-8.677, 4.536, 7.471], [-6.487, 3.104, 7.506], [-17.274, 4.539, 7.543], [-10.836, 3.03, 7.54], [-4.295, 4.556, 7.565], [-12.974, 4.566, 7.575], [-2.164, 3.014, 7.589], [-15.101, 3.021, 7.596], [-8.668, 0.146, 9.413], [-0.024, 0.035, 9.591], [-4.402, 0.02, 9.648], [-12.829, 0.031, 9.665], [-6.49, 1.597, 9.688], [-10.794, 1.658, 9.78], [-2.227, 1.592, 9.935], [-15.061, 1.552, 9.948], [-0.05, 4.098, 11.448], [-8.718, 4.707, 11.518], [-12.708, 4.717, 11.994], [-4.47, 4.835, 12.027], [-7.096, 1.883, 12.255], [-15.333, 5.944, 12.283], [-1.862, 6.078, 12.339], [-10.518, 2.829, 12.367], [-2.528, 2.967, 12.469], [-14.672, 2.869, 12.452], [-6.97, 4.724, 13.496], [-9.831, 5.954, 13.69], [-12.711, 0.879, 13.805], [-4.475, 0.856, 13.885], [-17.222, 0.653, 14.346], [-17.162, 3.728, 14.625], [-12.91, 4.013, 14.976], [-4.393, 3.948, 15.037], [-7.149, 1.34, 15.24], [-15.007, 0.758, 16.046], [-8.707, 4.165, 16.122], [-2.138, 0.752, 16.14], [-11.065, 0.905, 16.38], [-15.15, 3.939, 16.744], [-2.043, 3.829, 16.957], [-6.205, 3.276, 17.119], [-11.239, 3.927, 17.29], [-8.516, 0.468, 17.482], [-13.28, 5.266, 18.822], [-6.271, 5.484, 18.877], [-16.772, 5.232, 18.803], [-4.291, 2.445, 18.996], [-14.827, 2.277, 19.196], [-7.865, 2.419, 19.363], [-0.943, 2.202, 19.364], [-9.872, 5.285, 19.554], [-11.451, 2.206, 19.576], [-2.761, 5.418, 19.503], [-7.947, 0.312, 22.308], [-6.158, 3.458, 22.187], [-11.437, 0.291, 22.446], [-9.644, 3.289, 22.423], [-14.86, 0.342, 22.097], [-13.137, 3.41, 22.204], [-1.009, 0.314, 22.275], [-16.557, 3.414, 22.14], [-4.538, 0.401, 22.154], [-2.732, 3.343, 22.268], [-6.203, 1.4, 25.212], [-4.484, 4.45, 25.198], [-9.669, 1.338, 25.336], [-7.92, 4.423, 25.284], [-13.156, 1.383, 25.257], [-11.416, 4.4, 25.33], [-16.571, 1.376, 25.183], [-14.852, 4.452, 25.184], [-2.765, 1.359, 25.212], [-1.01, 4.404, 25.213], [-7.934, 0.35, 28.265], [-6.195, 3.392, 28.244], [-11.396, 0.341, 28.306], [-9.663, 3.419, 28.289], [-14.832, 0.32, 28.236], [-13.153, 3.399, 28.268], [-1.012, 0.312, 28.195], [-16.585, 3.358, 28.198], [-4.472, 0.339, 28.217], [-2.761, 3.376, 28.196], [-6.213, 5.458, 31.191], [-4.461, 2.384, 31.263], [-9.641, 5.474, 31.353], [-7.938, 2.356, 31.255], [-13.127, 5.427, 31.323], [-11.426, 2.401, 31.206], [-16.504, 5.315, 31.113], [-14.909, 2.257, 31.242], [-2.724, 5.337, 31.143], [-1.09, 2.342, 31.204]]}, "structure_relaxed_in_r2scan": {"lattice_angstrom": [[0.0, 6.108, 0.0], [-17.276, 0.0, 0.0], [-6.586, -2.711, 51.773]], "species": ["Sm", "Sm", "Sm", "Sm", "Sm", "Sm", "Sm", "Sm", "Sm", "Sm", "As", "As", "As", "As", "Sm", "As", "Sm", "Sm", "Sm", "Sm", "Sm", "Sm", "In", "Sm", "Sm", "In", "In", "In", "In", "In", "As", "As", "Sm", "As", "In", "In", "As", "Sm", "As", "As", "In", "In", "In", "As", "In", "As", "In", "As", "In", "As", "In", "As", "In", "As", "In", "As", "In", "As", "In", "As", "In", "As", "In", "As", "In", "As", "In", "As", "In", "As", "In", "As", "In", "As", "In", "As", "In", "As", "In", "As", "In", "As", "In", "As", "In", "As", "In", "As", "In", "As", "In", "As", "In", "As", "As", "In", "As", "In", "As", "As", "In", "In", "In", "In", "In", "In", "As", "As", "As", "As", "As", "As", "As", "As", "In", "Sm", "Sm", "Sm", "In", "In", "In", "In", "In", "In", "As", "Sm", "Sm", "Sm", "Sm", "Sm", "Sm", "Sm", "Sm", "As", "In", "As", "As", "As", "Sm", "Sm", "Sm", "Sm", "Sm", "Sm", "Sm", "Sm", "Sm", "Sm", "Sm", "Sm", "Sm", "Sm", "Sm", "Sm", "Sm", "Sm", "Sm", "Sm", "Sm", "Sm", "Sm", "Sm", "Sm", "Sm", "Sm", "Sm", "Sm", "Sm", "Sm", "Sm", "Sm", "Sm", "Sm", "Sm", "Sm", "Sm", "Sm", "Sm", "Sm", "Sm", "Sm", "Sm", "Sm", "Sm", "Sm", "Sm", "Sm", "Sm"], "cartesian_positions_angstrom": [[-11.696, 2.914, -17.73], [-3.154, 6.072, -17.421], [-6.715, 0.116, -17.433], [-15.066, 2.958, -17.603], [-16.976, 0.113, -17.627], [-10.158, 6.03, -17.583], [-4.707, 3.137, -17.208], [-1.054, 3.212, -16.939], [-13.557, 5.957, -16.95], [-8.339, 3.166, -15.958], [-16.023, 4.552, -15.275], [-11.424, 4.39, -15.25], [-2.896, 4.364, -14.909], [-8.535, -0.006, -14.989], [-2.607, 1.268, -14.52], [-5.744, 2.221, -14.625], [-5.715, 5.334, -14.397], [-11.118, 1.426, -14.601], [-16.155, 1.4, -14.419], [-13.765, 4.336, -13.477], [-0.635, 4.417, -13.0], [-7.776, 1.52, -12.607], [-13.568, 1.329, -12.651], [-10.031, 4.577, -12.606], [-4.148, 3.103, -12.254], [-0.918, 1.347, -11.75], [-6.948, 4.473, -11.564], [-4.291, 0.157, -11.484], [-15.654, 2.924, -11.26], [-10.688, 1.701, -11.273], [-12.34, 5.53, -11.167], [-8.579, 6.078, -10.264], [-15.058, -0.044, -10.14], [-0.466, 5.271, -10.015], [-6.151, 2.079, -9.926], [-2.012, 3.101, -9.717], [-4.382, 4.38, -9.556], [-12.839, 3.156, -9.366], [-10.941, 1.659, -7.648], [-15.035, 1.663, -7.719], [-12.954, 5.942, -7.648], [-8.791, 0.106, -7.564], [-17.27, 0.108, -7.509], [-2.148, 1.592, -7.546], [-4.284, 6.094, -7.52], [-6.486, 1.43, -7.44], [-10.797, 3.054, -5.399], [-12.957, 4.581, -5.399], [-6.478, 3.054, -5.399], [-8.638, 4.581, -5.399], [-2.16, 3.054, -5.399], [-4.319, 4.581, -5.399], [-15.116, 3.054, -5.399], [0.0, 4.581, -5.399], [-8.638, 0.0, -3.239], [-10.797, 1.527, -3.239], [-4.319, 0.0, -3.239], [-6.478, 1.527, -3.239], [0.0, 0.0, -3.239], [-2.16, 1.527, -3.239], [-12.957, 0.0, -3.239], [-15.116, 1.527, -3.239], [-6.478, 3.054, -1.08], [-8.638, 4.581, -1.08], [-2.16, 3.054, -1.08], [-4.319, 4.581, -1.08], [-15.116, 3.054, -1.08], [0.0, 4.581, -1.08], [-10.797, 3.054, -1.08], [-12.957, 4.581, -1.08], [-4.319, 0.0, 1.08], [-6.478, 1.527, 1.08], [0.0, 0.0, 1.08], [-2.16, 1.527, 1.08], [-12.957, 0.0, 1.08], [-15.116, 1.527, 1.08], [-8.638, 0.0, 1.08], [-10.797, 1.527, 1.08], [-2.16, 3.054, 3.239], [-4.319, 4.581, 3.239], [-15.116, 3.054, 3.239], [0.0, 4.581, 3.239], [-10.797, 3.054, 3.239], [-12.957, 4.581, 3.239], [-6.478, 3.054, 3.239], [-8.638, 4.581, 3.239], [0.0, 0.0, 5.399], [-2.16, 1.527, 5.399], [-12.957, 0.0, 5.399], [-15.116, 1.527, 5.399], [-8.638, 0.0, 5.399], [-10.797, 1.527, 5.399], [-4.319, 0.0, 5.399], [-6.478, 1.527, 5.399], [-8.666, 4.555, 7.472], [-6.473, 3.118, 7.503], [-17.278, 4.525, 7.494], [-10.84, 3.076, 7.511], [-4.29, 4.568, 7.529], [-12.989, 4.576, 7.539], [-2.173, 3.015, 7.591], [-15.104, 3.017, 7.6], [-8.664, 0.203, 9.397], [-0.026, 0.032, 9.54], [-4.416, 0.016, 9.632], [-12.834, 0.004, 9.655], [-6.473, 1.628, 9.648], [-10.826, 1.668, 9.684], [-2.237, 1.584, 9.864], [-15.046, 1.549, 9.872], [-0.029, 4.147, 11.369], [-8.8, 4.914, 11.589], [-12.629, 4.753, 11.965], [-4.569, 4.806, 11.956], [-7.107, 1.799, 12.225], [-15.312, 5.984, 12.275], [-1.915, 6.098, 12.316], [-10.407, 2.736, 12.331], [-2.564, 2.994, 12.438], [-14.611, 2.912, 12.354], [-7.03, 4.65, 13.505], [-9.921, 5.912, 13.823], [-12.77, 0.935, 13.846], [-4.61, 0.84, 13.748], [-17.232, 0.696, 14.355], [-17.151, 3.722, 14.564], [-12.962, 4.002, 14.952], [-4.359, 3.946, 15.054], [-7.246, 1.376, 15.226], [-15.112, 0.745, 16.237], [-8.719, 4.105, 16.244], [-2.172, 0.766, 16.163], [-11.134, 0.94, 16.491], [-15.185, 3.88, 16.795], [-1.98, 3.831, 16.986], [-6.135, 3.23, 17.178], [-11.301, 3.966, 17.337], [-8.564, 0.497, 17.554], [-13.29, 5.152, 19.034], [-6.268, 5.451, 19.079], [-16.77, 5.137, 19.047], [-4.264, 2.403, 19.181], [-14.831, 2.166, 19.36], [-7.822, 2.376, 19.534], [-0.94, 2.164, 19.502], [-9.787, 5.208, 19.717], [-11.412, 2.142, 19.681], [-2.743, 5.416, 19.593], [-7.931, 0.304, 22.461], [-6.16, 3.429, 22.387], [-11.445, 0.298, 22.561], [-9.657, 3.279, 22.566], [-14.83, 0.335, 22.316], [-13.118, 3.391, 22.414], [-0.962, 0.318, 22.367], [-16.519, 3.38, 22.324], [-4.512, 0.403, 22.318], [-2.703, 3.363, 22.37], [-6.203, 1.424, 25.407], [-4.477, 4.476, 25.366], [-9.661, 1.37, 25.446], [-7.919, 4.462, 25.426], [-13.153, 1.425, 25.428], [-11.412, 4.428, 25.469], [-16.552, 1.406, 25.359], [-14.859, 4.495, 25.406], [-2.752, 1.396, 25.342], [-1.011, 4.442, 25.344], [-7.948, 0.313, 28.41], [-6.209, 3.374, 28.391], [-11.383, 0.313, 28.426], [-9.666, 3.378, 28.412], [-14.821, 0.332, 28.454], [-13.134, 3.408, 28.426], [-1.009, 0.288, 28.315], [-16.566, 3.365, 28.349], [-4.476, 0.32, 28.358], [-2.753, 3.352, 28.299], [-6.252, 5.412, 31.296], [-4.468, 2.331, 31.341], [-9.633, 5.349, 31.425], [-7.992, 2.245, 31.382], [-13.125, 5.386, 31.473], [-11.422, 2.34, 31.357], [-16.489, 5.32, 31.296], [-14.866, 2.215, 31.417], [-2.737, 5.214, 31.28], [-1.082, 2.302, 31.272]]}}], "notes_on_the_results": {"notes": ["at electron barriers under 0.11 eV the Fermi level is inside r²SCAN's own conduction band, whose electrons may hold the barrier up", "in its cell the two crystals have mixed, so the interface isn't abrupt: the barrier there is that of the mixed layer found, and not of the contact's own crystal and face, and the interface energy includes the heat of that reaction, as far as this thin cell and short search let it go", "the search could add or remove atoms at the chemical potentials given, as if from a reservoir, and the interface energy includes what that gained; had the two crystals been their only source, with pure elements left over, the same cells would give −2.37 J/m², or less if those elements reacted in turn"]}, "run_times": ["structure search with the learned potential PET-MAD (188 atoms): 1,003 s on 16 vCPUs (Intel Xeon).", "r²SCAN relaxation in our DFT code (188 atoms): 310 s on 60 vCPUs (Intel Xeon).", "r²SCAN single point in our DFT code (188 atoms): 909 s on 60 vCPUs (Intel Xeon)."]}